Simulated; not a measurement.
{"formula": "La2In3Al2", "space_group": "C2/m", "property": "relaxed structure and formation energy", "method": {"name": "r²SCAN", "program": "dft", "known_error": "On alloys and other crystals with few anions or none in our tests, it missed measured formation enthalpies by 0.05 eV per atom and volumes by 1.5% on average. Its competing phases and elements may have used any of our builds. Put on one zero, their energies agreed within 0.13 meV per atom in nine of ten, but about one magnetic run in fifty ended in another state."}, "notes": ["A learned potential took the relaxation's first steps, and DFT finished it. No distortion of lower symmetry was looked for, except any that an order of spins or orbitals brings, so the crystal may be unstable against one.", "The hull is built from a list of measured and predicted phases of these elements, in the same method. Most of those were relaxed by a learned potential and then loosely by DFT, which in a few left the potential's cell as it was.", "The states at the Fermi level are averaged over about 0.1 eV.", "A label such as In1 counts that element's sites, in the structure's order.", "The formation energy is relative to double hcp La, tetragonal In and fcc Al.", "Our list of phases has no other structure of this formula, so none was compared."], "values": {"formation_energy_eV_per_atom": -0.507, "energy_above_hull_meV_per_atom": 77, "cohesive_energy_eV_per_atom": 3.68, "band_gap_eV": 0.0, "states_at_fermi_level_per_eV_per_atom": 0.38, "unenhanced_sommerfeld_coefficient_mJ_per_K2_per_mol_of_atoms": 0.89, "density_g_per_cm3": 6.2, "volume_Å3_per_atom": 25.87, "magnetic_order": "none", "dimensions_of_bonding": 3, "is_polar": false, "nearest_neighbours_Å": {"In–Al": 2.84, "La–Al": 3.25}, "neighbours": {"La": "4 Al (2 at 3.25, 1 at 3.34 and 1 at 3.43 Å), 8 In at 3.38 to 3.71 Å and 2 La at 3.94 Å", "In1": "4 Al at 3.04 Å, 2 In at 3.09 Å and 6 La (4 at 3.54 and 2 at 3.71 Å)", "In2": "3 Al (2 at 2.84 and 1 at 2.93 Å), 2 In at 2.92 and 3.09 Å and 5 La (2 at 3.38, 2 at 3.62 and 1 at 3.67 Å)", "Al": "5 In (2 at 2.84, 1 at 2.93 and 2 at 3.04 Å) and 4 La (2 at 3.25, 1 at 3.34 and 1 at 3.43 Å)"}, "lowest_mixture_of_other_formulas": [{"formula": "LaIn2", "space_group": "Imma", "share_of_atoms": 0.429, "formation_energy_eV_per_atom": -0.67, "structure_is_from": "the Materials Project"}, {"formula": "LaAl3", "space_group": "P6_3/mmc", "share_of_atoms": 0.381, "formation_energy_eV_per_atom": -0.481, "structure_is_from": "the Materials Project"}, {"formula": "LaIn3", "space_group": "P6_3/mmc", "share_of_atoms": 0.191, "formation_energy_eV_per_atom": -0.598, "structure_is_by_analogy": true}], "energy_above_that_mixture_meV_per_atom": 77}, "structure": {"cell": {"a": 11.294, "b": 4.544, "c": 7.525, "beta": 110.35}, "sites": [["La", "4i", 0.35, 0, 0.2137], ["In", "2a", 0, 0, 0], ["In", "4i", 0.1088, 0, 0.4374], ["Al", "4i", 0.3483, 0, 0.7573]], "relaxed_in": "r²SCAN", "before_relaxation": {"source": "a calculated one from the Alexandria database", "space_group": "C2/m", "cell": {"a": 11.267, "b": 4.564, "c": 7.548, "beta": 110.08}, "sites": [["La", "4i", 0.351, 0, 0.2136], ["In", "2a", 0, 0, 0], ["In", "4i", 0.111, 0, 0.4385], ["Al", "4i", 0.3486, 0, 0.762]]}}, "notes_on_the_results": {"notes": ["No lower state came from starting with parallel or opposed spins."]}, "run_times": {"relaxation_and_ground_state": ["The learned potential PET-MAD, first guess at the structure, which DFT may not use (7 atoms): 12 s on 4 vCPUs (Intel Xeon).", "r²SCAN single point, 7 runs (7 atoms): from 7 s (200 k-points, light settings) to 22 s (200 k-points, spin-polarised, light settings) on 4 vCPUs (AMD EPYC), summing to 86 s.", "r²SCAN single point, 5 runs: from 8 s (7 atoms, 525 k-points) to 12 s (14 atoms, 96 k-points, spin-polarised, light settings) on 16 vCPUs (AMD EPYC), summing to 52 s.", "r²SCAN relaxation (7 atoms, 240 k-points, 6 steps): 11 s on 16 vCPUs (AMD EPYC).", "r²SCAN single point with band energies (7 atoms, 240 k-points, bands at 386 k-points): 10 s on 16 vCPUs (AMD EPYC).", "Together these used 26 vCPU-minutes."]}}